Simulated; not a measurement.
{"formula": "Ti2Ta4V", "space_group": "P-1", "property": "Bader charges", "method": {"name": "r²SCAN, with Bader's analysis of the density", "program": "our DFT code", "known_error": "In our tests on over 100 crystals, our DFT code's and VASP's mean charges of an element differed by 0.01 e in the median, and by about 0.3 e at most, in perchlorates, where our DFT code's match a calculation with all the electrons."}, "notes": ["A Bader charge is not an oxidation state: in a salt it's usually smaller, and in an alloy it also counts how the atoms share the space.", "Our own script averages the atoms' charges, and gives any maximum of the density on a bond between two like atoms of a non-metal or metalloid to those atoms.", "Electrons between the atoms, as in an electride, count as an atom's unless the density has a maximum there.", "The values leave out spin–orbit coupling.", "The remaining notes are on the crystal's structure and ground state.", "r²SCAN can give a metal moments that are too large, or that the real one lacks, and can choose the wrong order."], "structure": {"cell": {"a": 2.86, "b": 7.057, "c": 7.057, "alpha": 118.52, "beta": 98.05, "gamma": 96.86}, "sites": [["Ti", "2i", 0.5042, 0.2737, 0.4171], ["Ta", "2i", 0.1319, 0.5724, 0.8544], ["Ta", "2i", 0.2612, 0.1383, 0.7197], ["V", "1a", 0, 0, 0]], "relaxed_in": "r²SCAN", "starting_structure": "a calculated one from the Alexandria database"}, "values": {"mean_charges_e": {"Ti": 0.88, "Ta": -0.47, "V": 0.11}, "mean_basin_volumes_Å3": {"Ti": 12.3, "Ta": 20.5, "V": 14.4}}, "ground_state": {"method": "r²SCAN", "program": "our DFT code", "energy_above_hull_meV_per_atom": 81, "magnetic_order": "antiferromagnetic"}, "run_times": {"this_property": ["Our DFT code, r²SCAN single point with Bader charges (14 atoms, 420 k-points, spin-polarised): 6.1 min on 16 vCPUs (Intel Xeon)."]}}